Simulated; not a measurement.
{"formula": "NH4In(C2O4)2·2H2O", "space_group": "P6_222", "property": "piezoelectric response", "method": {"name": "r²SCAN+rVV10, from the Berry phases and stresses of strained cells, the Born charges and the vibrations at Γ, at 0 K, with the response to a field in r²SCAN", "program": "dft", "known_error": "In our tests of r²SCAN on three crystals like wurtzite, d₃₃ was 2 to 20% from the measured one, and a soft crystal's coefficients, or those whose electrons' and atoms' parts largely cancel, can be much further off."}, "notes": ["The H nuclei's zero-point motion is left out, and can change the response greatly where a hydrogen bond is short or a group of atoms turns easily.", "The coefficients are the independent ones of one domain, in Voigt's notation, with x along a and y in the plane of a and b. e is for a held strain, and d for a free crystal. Both change sign in the inverted crystal.", "The remaining notes are on the crystal's structure and ground state.", "The gap in r²SCAN+rVV10 is typically 20 to 30% too narrow, by our tests."], "caution": "Some of these results are doubtful; see the notes after them.", "values": {"largest_longitudinal_e_C_per_m2": 0.0, "largest_longitudinal_d_pC_per_N": 0.0, "largest_shear_d_pC_per_N": 4.2, "size_of_hydrostatic_d_pC_per_N": 0.0, "largest_longitudinal_g_mV_m_per_N": 0.0, "largest_thickness_coupling_k2_percent": 0.0, "largest_shear_thickness_coupling_k2_percent": 0.1, "largest_clamped_film_e31f_C_per_m2": 0.04, "largest_harvesting_figure_GPa": 0.04, "e_C_per_m2": {"e14": 0.04}, "d_pC_per_N": {"d14": 4.2}, "elastic_constants_GPa": {"C11": 60.0, "C12": 37.0, "C13": 40.7, "C33": 53.4, "C44": 10.6}}, "structure": {"cell": {"a": 8.958, "c": 11.408}, "sites": [["N", "3a", 0, 0, 0], ["H", "12k", 0.026, 0.1038, 0.281], ["H", "12k", 0.0997, 0.3585, 0.1787], ["In", "3c", 0.5, 0, 0], ["C", "6j", 0.2103, 0.4206, 0.5], ["C", "6j", 0.3099, 0.6198, 0.5], ["O", "6h", 0.2445, 0, 0.5], ["O", "12k", 0.0772, 0.3454, 0.5614], ["O", "12k", 0.2435, 0.5516, 0.7769]], "relaxed_in": "r²SCAN+rVV10", "starting_structure": "a calculated one from the Materials Project"}, "ground_state": {"method": "r²SCAN+rVV10", "program": "dft", "energy_above_hull_meV_per_atom": 42, "magnetic_order": "none"}, "notes_on_the_results": {"notes": ["Its symmetry allows a shear response alone, and no longitudinal one. Of e₁₄, −0.02 comes from the electrons with the atoms held, and +0.06 from the atoms' shifts, to which the vibration at 113 cm⁻¹ (77% O, by kinetic energy) gives +0.15.", "A plate's most nearly longitudinal thickness vibration has a coupling k² of under 0.1%, however the plate is cut. A shear thickness vibration's k² is up to 0.1%, with the normal along any direction 48° from c. Its motion is along (x, y, z) = (0.00, 1.00, 0.00) if the normal lies between x and z, with an e of 0.02 C/m² in size and a stiffness at zero field of 11.1 GPa.", "In a film that its substrate holds in the plane, the transverse coefficient e₃₁,f, which is the charge on its faces for a stretch in the plane, is up to 0.04 C/m² in size, with the film's normal along any direction normal to c. The harvesting figure e₃₁,f²/ε is under 0.1 GPa.", "The largest shear coefficient of any cut is 4.2 pC/N in size, with the field along any direction normal to c, and the shear in the plane normal to the field. The crystal isn't polar, so an equal pressure on all sides gives no polarisation.", "No total e here reaches 0.1 C/m², and two programs' values can differ by 0.02 C/m², so e and the figures that follow from it are rough.", "The lowest vibration at Γ, at 34 cm⁻¹, is too near zero to tell whether the crystal would distort."]}, "run_times": {"this_property": ["r²SCAN+rVV10 finite-difference Γ-point phonons with their ground state (72 atoms, 18 k-points): 12 min on 16 vCPUs (Intel Xeon).", "r²SCAN DFPT permittivity and Born charges with their ground state (72 atoms, 18 k-points, further k-points of its own for the field's response): 48 s on 16 vCPUs (Intel Xeon).", "r²SCAN+rVV10 single point with Berry-phase polarisation, 5 runs (72 atoms, 3×3×3 k-mesh): 17 to 33 s each on 16 vCPUs (Intel Xeon), summing to 1.9 min.", "Together these used 3.9 vCPU-hours."]}}